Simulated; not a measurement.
{"formula": "InPaV2O8", "space_group": "I-4", "property": "magnetic ground state among collinear orders", "method": {"name": "r²SCAN", "program": "dft", "known_error": "On insulators without a U in our tests, it told rightly whether a magnet has a net moment or is an antiferromagnet in 124 of 135, missed measured ordered moments by 0.4 μB on average, and gave an order to 9 of 22 that really have none. Its competing phases and elements may have used any of our builds. Put on one zero, their energies agreed within 0.13 meV per atom in nine of ten, but about one magnetic run in fifty ended in another state."}, "notes": ["The moments are spins alone, and a site's is that within a sphere whose radius is about 0.4 of its atom's shortest bond.", "A label such as V1 counts that element's sites, in the structure's order.", "The values with spin–orbit coupling rest on a further run, with no atom moved and the spins started along c. All the others leave it out.", "Few compounds of Pa have been made, so a missing competing phase is likelier than usual."], "caution": "Some of these results are doubtful; see the notes after them.", "values": {"magnetic_order": "ferromagnetic", "kind_of_order_is_decided_in_this_method": true, "net_moment_μB_per_formula_unit": 2.0, "magnetisation_T": 0.17, "site_moments_μB": {"Pa": 0.12, "V1": 0.72, "V2": 0.7}, "with_spin_orbit": {"sizes_of_spin_moments_μB": {"V": 0.71}, "net_spin_moment_μB_per_formula_unit": 1.99}, "without_it_on_the_same_k_points": {"sizes_of_spin_moments_μB": {"V": 0.71}, "net_spin_moment_μB_per_formula_unit": 2.0}, "list_of_orders": [{"order": "parallel spins", "energy_meV_per_magnetic_atom": 0}, {"order": "spins opposed in 1/4 of the V1–V2 pairs at 3.71 Å, half of the V1–V1 pairs at 5.03 Å and half of the V1–V2 pairs at 6.25 Å", "energy_meV_per_magnetic_atom": 4.4}, {"order": "spins opposed in half of the V1–V2 pairs at 3.71 Å, none of the V1–V1 pairs at 5.03 Å and half of the V1–V2 pairs at 6.25 Å", "energy_meV_per_magnetic_atom": 4.6}, {"order": "spins opposed in all of the V1–V2 pairs at 3.71 Å, none of the V1–V1 pairs at 5.03 Å and all of the V1–V2 pairs at 6.25 Å", "energy_meV_per_magnetic_atom": 6.8}]}, "structure": {"cell": {"a": 5.03, "c": 10.928}, "sites": [["In", "2a", 0, 0, 0], ["Pa", "2c", 0, 0.5, 0.25], ["V", "2b", 0, 0, 0.5], ["V", "2d", 0, 0.5, 0.75], ["O", "8g", 0.1713, 0.2387, 0.83], ["O", "8g", 0.1746, 0.7408, 0.4185]], "relaxed_in": "r²SCAN", "starting_structure": "a calculated one from the Alexandria database"}, "ground_state": {"method": "r²SCAN", "program": "dft", "energy_above_hull_meV_per_atom": 66}, "notes_on_the_results": {"notes": ["By their coarse meshes of k-points, the list's energies can be several meV off.", "This is the lowest state found from eight collinear starts. The list's distances and energies, per V, are from rougher runs with fewer k-points, on the structure relaxed from parallel spins. With the full k-points, and relaxed only where that promised a gain, the best other state (spins opposed in half of the V1–V2 pairs at 3.71 Å, none of V1–V1 at 5.03 Å and half of V1–V2 at 6.25 Å) lies 4.6 meV per V higher. The list leaves out further states, from +5.1 up.", "Without a U, the gap in r²SCAN of a compound with moments on an open d shell can be several times too narrow."]}}